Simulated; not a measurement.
{"formula": "NbOI3", "space_group": "C2", "property": "Seebeck coefficient against doping and temperature", "of": {"carriers": "holes"}, "method": {"name": "Boltzmann equation at a constant relaxation time, on r²SCAN's bands with spin–orbit coupling and without rVV10", "program": "The DFT code and BoltzTraP2 26.3.1", "known_error": "In our tests on 18 doped crystals with gaps under 1 eV in r²SCAN, it missed 76 measured coefficients by 24 μV/K in the median, and nine in ten by under 100. Our checks add no k-points between the lines that a note describes, so a value can occasionally be off by several times what they show, above all where many bands cross near an edge, as in a supercell."}, "notes": ["Each mass is that of one parabolic band with as many holes and the same conductivity or Seebeck coefficient. Those are of the holes alone, and count the undoped crystal's own among them.", "The values without an axis are for grains of all orientations side by side. In so low a symmetry the axes are the conductivity's principal ones, which are found anew at each doping and temperature.", "While one sign of carrier conducts, the coefficient depends on how the relaxation time changes with energy, and not on its length. The second set of values has scattering in proportion to the density of states, which in doped crystals missed measurements by more, nearly always falling short, and sometimes had the wrong sign.", "The highest power factor is sought among the dopings of 10¹⁷ to 10²¹ per cm³ that give the coefficient the carriers' own sign, and leave the Fermi level within 0.5 eV of the gap.", "Doping only moves the Fermi level in the static crystal's bands, which is crude at 10²¹ per cm³. Phonon drag and polarons are left out, and whether the crystal can be so doped or so heated isn't calculated."], "caution": "Some of these results are doubtful; see the notes after them.", "structure": {"cell": {"a": 14.592, "b": 3.929, "c": 12.611, "beta": 120.01}, "sites": [["Nb", "4c", 0.1238, 0, 0.1963], ["O", "4c", 0.1176, 0.5421, 0.1869], ["I", "4c", 0.1048, 0.0567, 0.9548], ["I", "4c", 0.1082, 0.0491, 0.3974], ["I", "4c", 0.1671, 0.5501, 0.7093]], "relaxed_in": "r²SCAN+rVV10", "starting_structure": "a calculated one from the Materials Project"}, "values": {"net_doping_per_cm3": [1e+18, 1e+19, 1e+20, 1e+21], "seebeck_coefficient_microvolt_per_K": {"300 K": [609, 411, 217, 40], "600 K": [666, 469, 271, 74], "900 K": [479, 486, 301, 104]}, "seebeck_coefficient_with_scattering_by_density_of_states_microvolt_per_K": {"300 K": [550, 356, 188, 41], "600 K": [650, 453, 258, 62], "900 K": [552, 476, 285, 79]}, "seebeck_coefficient_by_axis_microvolt_per_K": {"best conducting": {"300 K": [614, 416, 220, 40], "600 K": [669, 471, 272, 73], "900 K": [568, 493, 301, 103]}, "second": {"300 K": [581, 383, 189, 53], "600 K": [630, 444, 248, 90], "900 K": [-29, 422, 299, 120]}, "third": {"300 K": [588, 393, 217, 23], "600 K": [672, 478, 280, 59], "900 K": [390, 466, 298, 101]}}, "conductivity_over_relaxation_time_1e18_per_ohm_m_s": {"300 K": [0.027, 0.27, 2.7, 23], "600 K": [0.025, 0.25, 2.5, 21], "900 K": [0.069, 0.24, 2.2, 19]}, "conductivity_over_relaxation_time_by_axis_1e18_per_ohm_m_s": {"best conducting": {"300 K": [0.068, 0.68, 6.8, 61], "600 K": [0.065, 0.64, 6.4, 55], "900 K": [0.17, 0.61, 5.7, 49]}, "second": {"300 K": [0.0086, 0.086, 0.79, 5.2], "600 K": [0.0063, 0.062, 0.6, 5.0], "900 K": [0.027, 0.057, 0.51, 4.6]}, "third": {"300 K": [0.0049, 0.048, 0.44, 3.6], "600 K": [0.0045, 0.044, 0.44, 3.3], "900 K": [0.014, 0.044, 0.4, 3.1]}}, "undoped_seebeck_coefficient_microvolt_per_K": {"600 K": 595, "900 K": 435}, "undoped_seebeck_coefficient_with_scattering_by_density_of_states_microvolt_per_K": {"600 K": 785, "900 K": 548}, "undoped_seebeck_coefficient_by_axis_microvolt_per_K": {"best conducting": {"600 K": 799, "900 K": 564}, "second": {"600 K": -228, "900 K": -158}, "third": {"600 K": 420, "900 K": 318}}, "undoped_conductivity_over_relaxation_time_1e18_per_ohm_m_s": {"600 K": 0.002, "900 K": 0.058}, "undoped_conductivity_over_relaxation_time_by_axis_1e18_per_ohm_m_s": {"best conducting": {"600 K": 0.0046, "900 K": 0.14}, "second": {"600 K": 0.0011, "900 K": 0.027}, "third": {"600 K": 0.00041, "900 K": 0.013}}, "undoped_carriers_of_each_sign_per_cm3": {"600 K": 6.8e+16, "900 K": 2.2e+18}, "fermi_level_below_the_valence_band_top_eV": {"300 K": [-0.11, -0.05, 0.02, 0.16], "600 K": [-0.28, -0.16, -0.04, 0.16], "900 K": [-0.39, -0.29, -0.1, 0.14]}, "conductivity_mass_in_electron_masses": {"300 K": [1.0, 1.0, 1.1, 1.2], "600 K": [1.1, 1.1, 1.1, 1.3], "900 K": [1.3, 1.3, 1.3, 1.5]}, "seebeck_mass_in_electron_masses": {"300 K": [2.5, 2.4, 2.4, 1.3], "600 K": [1.9, 1.9, 1.9, 1.3], "900 K": [1.6, 1.6, 1.6, 1.3]}, "highest_power_factor_over_relaxation_time_1e10_W_per_m_K2_s": {"300 K": 14, "600 K": 22, "900 K": 28}, "doping_at_that_power_factor_per_cm3": {"300 K": 2e+20, "600 K": 3e+20, "900 K": 4e+20}, "seebeck_coefficient_at_that_power_factor_microvolt_per_K": {"300 K": 166, "600 K": 181, "900 K": 185}, "gap_of_these_bands_eV": 0.92}, "ground_state": {"method": "r²SCAN+rVV10", "program": "dft", "energy_above_hull_meV_per_atom": 1, "magnetic_order": "none"}, "notes_on_the_results": {"notes": ["The undoped crystal's own electrons and holes change the coefficient by 10 μV/K or more up to 10¹⁹ per cm³ at 900 K, and the second set's often at heavier doping and lower temperature too. Those values hang on the gap, and on giving electrons and holes the same relaxation time. r²SCAN usually makes a gap too narrow. HSE06 gives these bands a gap of 1.42 eV.", "The bands have a gap of 0.92 eV, against a gap of 1.00 eV without spin–orbit coupling.", "Within 0.3 eV of their top, the valence bands have maxima at a point near k = (0.13, 0, −0.03) (2 valleys, in one spin–orbit branch), at Γ (one valley, in one spin–orbit branch, 0.02 eV lower) and at Γ (one valley, 0.04 eV lower). Here k is in the reciprocal axes of the conventional cell. Valleys with a barrier of under 15 meV between them count as one. Where the coupling parts the spins, a valley that is named for a point may lie beside it. Where two bands cross, the interpolation can make the crossing look like a valley.", "The sums count the calculated bands' states within 1.2 eV of the band edges, with BoltzTraP2's limit on the Fermi function's argument (fd._FD_XMAX) set to 60. For the second set, our script finds the mean squared velocity at each energy in bins of 0.005 meV, on up to eight randomly shifted k-meshes.", "BoltzTraP2 interpolated the bands from 645 k-points that symmetry leaves distinct, and misses further points near the edges by about 1 meV. The crystal's lattice planes lie up to 10.9 Å apart, so each k-point near a band edge was put on a line of 12 across the zone, at right angles to those planes. As a check, the sums were repeated with lines of half as many, and with a Fourier series that is smoother from one line to the next, each time with other random shifts. That changes the given tables of Seebeck coefficients and conductivities by 2% or less, with a coefficient's size taken as at least 86 μV/K and at most 500.", "The undoped values hang on the gap, and the coefficient above all on the assumption that electrons and holes have the same relaxation time. At 600 K they hold only for a perfect crystal, since a real one's defects can outnumber so few carriers. At 300 K so few carriers cross the gap that they aren't given.", "The remaining notes are on the crystal's structure and ground state.", "At its size, the gap in r²SCAN+rVV10 is typically 20 to 40% too narrow, by our tests, and can be under half the real one."]}, "run_times": {"this_property": ["r²SCAN single point, 2 runs (10 atoms): 9 s (36 k-points) and 31 s (135 k-points) on 4 vCPUs (AMD EPYC).", "r²SCAN single point with band energies (10 atoms, 36 k-points, bands at 100 k-points): 16 s on 16 vCPUs (AMD EPYC).", "r²SCAN single point with band energies (10 atoms, 36 k-points, bands at 45 k-points): 26 s on 4 vCPUs (AMD EPYC).", "r²SCAN+SOC single point with band energies, 3 runs (10 atoms, 36 k-points): from 41 s (bands at 40 k-points) to 2.6 min (bands at 257 k-points) on 16 vCPUs, summing to 4.4 min.", "r²SCAN+SOC single point with band energies (10 atoms, 36 k-points, bands at 230 k-points): 2.4 min on 16 vCPUs (Intel Xeon).", "BoltzTraP2, band interpolation and Boltzmann transport, 3 runs (10 atoms, 28 bands): from 23 s (492 irreducible k-points) to 24 s (645 irreducible k-points) on 4 vCPUs (Intel Xeon), summing to 71 s.", "BoltzTraP2, band interpolation and search for valleys (10 atoms, 28 bands, 421 irreducible k-points): 6 s on 4 vCPUs (AMD EPYC).", "Together these used 2.0 vCPU-hours."]}}